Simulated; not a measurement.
{"formula": "Tl2SrNpS4", "space_group": "P2/m", "property": "band gap", "method": {"name": "HSE06, without phonons or spin–orbit coupling", "program": "dft", "known_error": "We have no test on such magnets, and in our tests on four magnetic dioxides of actinides HSE06 missed the measured gap by 0.3 eV on average."}, "notes": ["Whether the gap is direct is judged in the zone of the magnetic cell, which is twice as large as the crystal's primitive cell and folds its bands.", "Spin–orbit coupling, which is left out, splits a partly filled f shell, and may change this gap markedly.", "The remaining notes are on the crystal's structure and ground state.", "A partly filled 5f shell has several states in r²SCAN, and a calculation can end in one that is up to 0.1 eV per atom above the lowest, with another gap and another ranking of the magnetic orders.", "The ground state's moments on neptunium are the spins alone, without the orbital moments that spin–orbit coupling brings. The real moments on neptunium, and their order, may be quite different, or they may vanish.", "r²SCAN puts the filled 5f levels of neptunium too high and the empty ones too low, so the real gap may be much wider than r²SCAN's.", "r²SCAN+rVV10 can choose the wrong magnetic order, or give one to a crystal that really has none."], "values": {"band_gap_eV": 1.36, "gap_type": "indirect", "least_direct_gap_eV": 1.93, "band_gap_with_spin_orbit_eV": null}, "structure": {"cell": {"a": 7.21, "b": 4.143, "c": 7.751, "beta": 107.84}, "sites": [["Tl", "1a", 0, 0, 0], ["Tl", "1e", 0.5, 0.5, 0], ["Sr", "1f", 0, 0.5, 0.5], ["Np", "1g", 0.5, 0, 0.5], ["S", "2m", 0.2654, 0, 0.7061], ["S", "2n", 0.2863, 0.5, 0.2972]], "relaxed_in": "r²SCAN+rVV10", "starting_structure": "a calculated one from the Alexandria database"}, "ground_state": {"method": "r²SCAN+rVV10", "program": "dft", "energy_above_hull_meV_per_atom": 34, "band_gap_eV": 0.68, "band_gap_with_spin_orbit_eV": 0.59, "magnetic_order": "antiferromagnetic"}, "notes_on_the_results": {"notes": ["HSE06 with spin–orbit coupling isn't set up here for magnets. The change that the coupling makes in r²SCAN+rVV10 would leave a gap of 1.27 eV, but what it does to this partly filled shell there needn't hold in HSE06."]}, "run_times": {"this_property": ["HSE06 single point with band energies, 2 runs (16 atoms, 18 k-points, bands at 6 k-points, spin-polarised): 11 to 12 min each on 16 vCPUs (Intel Xeon).", "PBEsol+U single point, 2 runs (16 atoms, 6 k-points, spin-polarised): 13 to 24 s each on 4 vCPUs (Intel Xeon).", "PBEsol+U search for the lowest filling of the orbitals (16 atoms, 6 k-points, spin-polarised, light settings): 2.4 min on 4 vCPUs (Intel Xeon).", "Together these used 6.2 vCPU-hours."]}}